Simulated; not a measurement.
{"formula": "Ag2SiSe3", "space_group": "Cmc2_1", "property": "large polarons", "method": {"name": "r²SCAN+rVV10, by Fröhlich's model and Feynman's solution of it, from the band masses, the Born charges and the vibrations at Γ, with the response to a field in r²SCAN", "program": "dft", "known_error": "In our tests on six simple semiconductors and halides, the electrons' coupling lay within 20% of the value that follows from measurements in five (listed by Devreese, arXiv:cond-mat/0004497) and was half of it in CuCl (whose measured phonon we took from memory), and holes, edges of d or f bands and compounds of Pb, Bi or Po weren't tested."}, "notes": ["Spin–orbit coupling is left out. Where an edge is made of the levels of Se, other than s levels, it can change that carrier's mass severalfold, and the other values change with the mass.", "Masses are in electron masses, at the polar phonons' energy from each band edge, and α is the Fröhlich coupling. The model leaves out short-range forces, which can trap a carrier whatever its α.", "Here k is in the reciprocal vectors of the cell that is given.", "The remaining notes are on the crystal's structure and ground state.", "r²SCAN+rVV10 puts Cu's and Ag's filled d levels too high, so such a compound's gap is typically 0.6 to 1.1 eV too narrow, and can close."], "caution": "Some of these results are doubtful; see the notes after them.", "structure": {"cell": {"a": 11.922, "b": 7.333, "c": 6.635}, "sites": [["Ag", "8b", 0.1435, 0.1347, 0], ["Si", "4a", 0, 0.3433, 0.4625], ["Se", "4a", 0, 0.3645, 0.8232], ["Se", "8b", 0.1601, 0.2025, 0.3851]], "relaxed_in": "r²SCAN+rVV10", "starting_structure": "a calculated one, made by putting other elements into a structure from the Materials Project or the Crystallography Open Database and relaxing it with the learned potential PET-OMat"}, "values": {"electron_frohlich_coupling": null, "electron_polaron_binding_meV": null, "electron_polaron_mass_m_e": null, "hole_frohlich_coupling": null, "hole_polaron_binding_meV": null, "hole_polaron_mass_m_e": null, "mean_longitudinal_polar_phonon_meV": null}, "ground_state": {"method": "r²SCAN+rVV10", "program": "dft", "energy_above_hull_meV_per_atom": 40, "magnetic_order": "none"}, "notes_on_the_results": {"notes": ["A polar vibration is so soft that the coupling depends on small errors in the forces. The lowest polar one lies at 25 cm⁻¹, and its kinetic energy is 65% Ag and 33% Se. Adding (2.5 meV)² to the square of each vibration's energy changes the coupling by more than our limit of 8%.", "ε∞ is 7.59 and ε₀ is 10.5, and 1/ε∞ − 1/ε₀, as a mean over directions, is 0.0364. The longitudinal polar modes that screen most lie between 7 and 57 meV. One mean stands for them only roughly. Of all this, only ε∞ counts as a value.", "Electrons, at Γ: the conductivity mass is 0.15, and α uses ⟨√m⟩² = 0.15. Summed over the polar modes, α is 0.39, and with a mean phonon of 21 meV the length √(ħ/2mω) is 34.3 Å. The polaron is bound by 8.4 meV, and its mass is 0.16. None of these numbers for the electrons counts as a value, since they rest on that soft vibration.", "Holes, at the zone-boundary point k = (1, 0, 0): the conductivity mass is 0.90, and α uses ⟨√m⟩² = 1.2. Summed over the polar modes, α is 1.06, and with a mean phonon of 22 meV the length √(ħ/2mω) is 12.0 Å. The polaron is bound by 23.5 meV, and its mass is 1.2. With the band's anisotropy, the coupling is taken to add to the polaron's mass as α = 1.59 would in a round band. By direction and band, the masses run from about 0.37 to 5.1 or more, so one mass stands for them only roughly. None of these numbers for the holes counts as a value, since they rest on that soft vibration.", "The lowest vibration at Γ, at 17 cm⁻¹, is too near zero to tell whether the crystal would distort.", "With so narrow a calculated gap, ε∞ and a light band's mass can be far off, and the polarons' values with them.", "The remaining notes are on the crystal's structure and ground state.", "Another structure of this formula, one built by analogy with a form of Ag₂SiS₃, in space group P2_1/c, lies 18 meV per atom below the crystal."]}, "run_times": {"this_property": ["r²SCAN+rVV10 finite-difference Γ-point phonons with their ground state (12 atoms, 96 k-points): 2.5 min on 16 vCPUs (AMD EPYC).", "r²SCAN DFPT permittivity and Born charges with their ground state (12 atoms, 96 k-points, 600-point k-mesh for the density and further k-points of its own for the field's response): 4.4 min on 16 vCPUs (AMD EPYC).", "r²SCAN+rVV10 single point with band energies, 2 runs (12 atoms, 96 k-points, bands at 56 k-points): 16 s each on 16 vCPUs (AMD EPYC).", "Together these used 2.0 vCPU-hours."]}}